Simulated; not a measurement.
{"subject": "A step of wet etching: the Si–Si bond of SiH(SiH₃)₂–SiH₃, attacked in water by water, with 2 further water molecules", "context": "The cluster is a free molecule that stands for one site of silicon, with no lattice to hold it. The etchant is met in rinses and every aqueous bath. Clusters and etchants are crossed systematically, so this needn't be a workable etch, and one step's rate isn't a film's etch rate.", "cluster_smiles": "[SiH3][SiH:1]([SiH3])[SiH3:2]", "etchant_smiles": "[OH2:3]", "numbered_atoms": "1 is the centre, 2 leaves it, and 3 or an atom like it attacks. Protons on N, O, S and halogens are free to move, so the names are of the starting forms.", "total_charge": 0, "method": {"search": "A learned potential (OrbMol-v2), with a correction for the solvent that we fitted to DFT, searched at random for the complexes, intermediates and saddles, with protons passing directly or by way of the other molecules. It kept only paths on which the named etchant breaks the named bond, though a water may bind the centre too, and which leave the cluster's other bonds whole. So an attack by another of the molecules, on another bond or on a capping group may be faster. Most of that search ran on a quicker network that we taught to copy the potential, which then refined the lowest. All structures are closed shells, so no path by way of radicals, or of the solid's own electrons and holes, was searched.", "structures_and_vibrations": "B3LYP-D4 in PySCF, in a C-PCM continuum of water with SMD's radii (but at least 2 Å for metals), then converged the lowest candidates, followed each saddle downhill to both its ends by relaxations in short steps, and gave the vibrations, by differences of its forces. Its basis is def2-SVP on H to F, and def2-TZVP on heavier atoms without the main groups' f functions, with diffuse functions on N, chalcogens and halogens. Every structure, vibration and energy here is from DFT or beyond. ", "energies": "Final energies are single points by PySCF, in the def2-TZVPD basis with density fitting, in SMD's continuum of water at 25 °C, with SMD18's radii for Br and I and at least 2 Å for each metal. Elements past Kr have def2's scalar-relativistic core potentials, and there is no other relativity, no spin–orbit coupling and no counterpoise correction. The second continuum is C-PCM, with 1.2 times the van der Waals radii (1.32 Å for H, and at least 2.4 Å for metals) and no surface tensions. The values in a vacuum are on the same structures. There most ions with two or more negative charges don't bind their last electrons, which only the basis holds in. CCSD(T) is a composite estimate of its basis limit in a vacuum, with ωB97M-V's solvation energy added: Hartree–Fock in quadruple zeta, MP2's correlation extrapolated from triple and quadruple zeta (both by PySCF), and Psi4's DLPNO-CCSD(T) less its local MP2 in triple zeta, with its normal cut-offs, but for a tight one on pairs and looser ones on triples. The bases are jun-cc-pV(n+d)Z for H, B to F and Al to Cl, cc-pwCVnZ for the d block, and aug-cc-pwCVnZ less its highest diffuse shell for the heavier p block, with core potentials from Cu on. The d block's outer cores and the heavier p block's d shells are correlated, and other cores are frozen. On 14 small reactions of ours, the local approximation was 0.014 eV (0.6% of their mean size) from canonical CCSD(T) on average, and at most 0.04 eV (3%), and bound every complex a little too weakly.", "charges_and_bond_orders": "Charges, Wiberg's bond orders (both in intrinsic atomic orbitals) and frontier levels are ωB97M-V's in SMD. Atoms are numbered by their lines in that point's own structure, and angles are in degrees.", "free_energies": "A free energy adds to each method's energy the zero-point and thermal terms of a rigid rotor and harmonic oscillator, with Grimme's free-rotor entropy for soft modes, at 1 mol/L. Each state is the lowest arrangement that was found for it, with no symmetry number or entropy of conformers, so values are for one bond. Changes of conformer and of hydrogen bonds, the moves of protons away from an intermediate's centre or within the reactants' and products' complexes, and a metal's uptake of water are all taken to be fast.", "barriers_and_rates": "The barrier is the largest rise in free energy along the path, from the separate reactants, their complex, or any intermediate that is reached before that rise's top. B3LYP-D4, with estimated thermal terms, judges which minima off the path are so reached. But where such a minimum seemed deep enough to raise the barrier, and its way in lay within about 30 kJ/mol of that top, ωB97M-V at 25 °C settles it for all methods. Every method's barrier is along the path that is lowest by ωB97M-V, which needn't be its own lowest. Rates are Eyring's, with no tunnelling or recrossing. The continuum is that of pure water at 25 °C at every temperature, which is a rough stand-in for a hot or concentrated bath, and its own entropy is counted in the energy. Bringing molecules together costs a gas's entropy here, so a barrier from the separate reactants probably grows too fast with temperature, by roughly 15 kJ/mol in 100 K, and these rates give no reliable activation energy."}, "known_errors": "These calculations missed their check against measurements, in every method. On 31 measured rates of molecules in water, ωB97M-V's barriers are 13 kJ/mol (17%) off on average, which is over a hundredfold in rate. It orders 49 of 53 clearly different pairs of molecules' rates rightly, but its differences are about as far off as the measured ones are large. Against 19 etch rates of Si, Ge and their compounds, each taken as one site's barrier, it's 27 kJ/mol (30%) off, and orders only 16 of 21 clear pairs rightly, so it doesn't predict selectivities. Its 22 activation energies are 30 kJ/mol (51%) too low on average. No molecule tested an oxidation, fluoride's attack on Si, or any bond of Si or Ge but Si–O, and nothing tested HfO₂, ZrO₂, a low-k film or any III–V compound but AlN. For Si–Si and Si–H bonds, ωB97M-V's barriers are 4 kJ/mol (5%) off on average against five etch rates of silicon, in baths with no oxidant. In our own tests, three new searches in place of the one, with an earlier and less thorough way of following them up, moved 102 barriers by 4 kJ/mol (6%) on average, 13 of them by over 10, and by at most 26. Converging and vibrating the structures again in a triple-zeta basis on every atom moved 21 smaller cases' barriers by 1.2 kJ/mol (1.4%) on average, and by at most 4. The forces leave out the grid's response. Adding it, on a finer grid, moved 34 structures' free energies by 0.3 kJ/mol on average (0.4% of a typical barrier), and by at most 3.", "separate_reactants": {"about": "The zero of every level is the cluster alone at 1 mol/L, and the etchant together with its waters at 18.4 mol/L, which is pure water's 55.3 shared among such clusters, each in the continuum.", "cluster": {"centre": "Si2", "centre's_charge": -0.0, "centre's_neighbours": [{"atoms": "Si2–Si4", "group": "SiH₃, which leaves", "length_ang": 2.346, "bond_order": 1.0, "charge": 0.41}, {"atoms": "Si2–Si1", "group": "SiH₃", "length_ang": 2.346, "bond_order": 1.0, "charge": 0.41, "angle_from_the_leaving_atom": 110}, {"atoms": "Si2–Si3", "group": "SiH₃", "length_ang": 2.346, "bond_order": 1.0, "charge": 0.41, "angle_from_the_leaving_atom": 110}, {"atoms": "Si2–H8", "group": "H", "length_ang": 1.491, "bond_order": 0.96, "charge": -0.09, "angle_from_the_leaving_atom": 109}], "highest_filled_eV": -9.767, "lowest_empty_eV": 1.078}, "etchant_with_its_waters": {"molecules": "3 H₂O", "highest_filled_eV": -11.383}}, "mechanism": "direct: no adduct of the new group was found to lie on the path", "lowest_path_found": [{"point": "the reactants' complex", "molecules": "Si₄H₁₀ + 3 H₂O", "free_energy_at_25_C_kJ_per_mol": {"ωB97M-V": 23.9, "PBE0-D3(BJ)": 23.0, "r²SCAN-D4": 23.2, "LC-ωPBE-D3(BJ)": 22.6, "CCSD(T)": 26.6, "ωB97M-V in C-PCM": 30.5}, "energy_without_thermal_terms_by_ωB97M-V_kJ_per_mol": -19.0, "centre": "Si2", "centre's_charge": -0.0, "centre's_neighbours": [{"atoms": "Si2–Si4", "group": "SiH₃, which leaves", "length_ang": 2.347, "bond_order": 1.0, "charge": 0.4}, {"atoms": "Si2–Si1", "group": "SiH₃", "length_ang": 2.346, "bond_order": 1.0, "charge": 0.41, "angle_from_the_leaving_atom": 109}, {"atoms": "Si2–Si3", "group": "SiH₃", "length_ang": 2.347, "bond_order": 1.0, "charge": 0.42, "angle_from_the_leaving_atom": 109}, {"atoms": "Si2–H11", "group": "H", "length_ang": 1.489, "bond_order": 0.96, "charge": -0.09, "angle_from_the_leaving_atom": 109}]}, {"point": "saddle 1", "what": "Between the two ends of its descents, Si2–O5 forms, Si2–Si4 breaks and H19 moves from O5 to Si4.", "unstable_mode_per_cm": "73i", "that_mode_mostly_changes": ["Si2–Si4"], "free_energy_at_25_C_kJ_per_mol": {"ωB97M-V": 151.9, "PBE0-D3(BJ)": 147.9, "r²SCAN-D4": 146.0, "LC-ωPBE-D3(BJ)": 166.1, "CCSD(T)": 169.2, "ωB97M-V in C-PCM": 161.8}, "energy_without_thermal_terms_by_ωB97M-V_kJ_per_mol": 106.9, "centre": "Si2", "centre's_charge": 0.58, "centre's_neighbours": [{"atoms": "Si2–Si4", "group": "SiH₃, which leaves", "length_ang": 3.132, "bond_order": 0.26, "charge": -0.18}, {"atoms": "Si2–Si1", "group": "SiH₃", "length_ang": 2.338, "bond_order": 0.97, "charge": 0.36, "angle_from_the_leaving_atom": 79}, {"atoms": "Si2–Si3", "group": "SiH₃", "length_ang": 2.335, "bond_order": 0.97, "charge": 0.35, "angle_from_the_leaving_atom": 77}, {"atoms": "Si2–O5", "group": "OH", "length_ang": 1.715, "bond_order": 0.64, "charge": -0.82, "hydrogen_bonds_accepted": 1, "angle_from_the_leaving_atom": 79}, {"atoms": "Si2–H11", "group": "H", "length_ang": 1.511, "bond_order": 0.82, "charge": -0.2, "angle_from_the_leaving_atom": 172}], "other_imaginary_modes_counted_as_real_per_cm": ["6i"]}, {"point": "the products' complex", "molecules": "Si₃H₈O + SiH₄ + 2 H₂O", "free_energy_at_25_C_kJ_per_mol": {"ωB97M-V": -31.7, "PBE0-D3(BJ)": -12.2, "r²SCAN-D4": -24.2, "LC-ωPBE-D3(BJ)": -19.9, "CCSD(T)": -21.1, "ωB97M-V in C-PCM": -30.5}, "energy_without_thermal_terms_by_ωB97M-V_kJ_per_mol": -72.1, "centre": "Si2", "centre's_charge": 0.69, "centre's_neighbours": [{"atoms": "Si2–Si4", "group": "SiH₄, which leaves", "length_ang": 4.154, "bond_order": 0, "charge": 0.57}, {"atoms": "Si2–Si1", "group": "SiH₃", "length_ang": 2.352, "bond_order": 0.97, "charge": 0.35}, {"atoms": "Si2–Si3", "group": "SiH₃", "length_ang": 2.355, "bond_order": 0.96, "charge": 0.34}, {"atoms": "Si2–O7", "group": "OH", "length_ang": 1.659, "bond_order": 0.77, "charge": -0.92, "hydrogen_bonds_accepted": 0}, {"atoms": "Si2–H11", "group": "H", "length_ang": 1.494, "bond_order": 0.9, "charge": -0.16}]}], "barrier": {"at_25_C_kJ_per_mol": {"ωB97M-V": 151.9, "PBE0-D3(BJ)": 147.9, "r²SCAN-D4": 146.0, "LC-ωPBE-D3(BJ)": 166.1, "CCSD(T)": 169.2, "ωB97M-V in C-PCM": 161.8}, "range_over_the_methods_kJ_per_mol": 23.2, "that_range_as_percent_of_ωB97M-V's_barrier": 15, "by_ωB97M-V_it_runs": "from the separate reactants to saddle 1", "its_parts_by_ωB97M-V_kJ_per_mol": {"energy_in_a_vacuum": 172.3, "the_continuum": -65.4, "zero_point_energy": 1.8, "thermal_enthalpy": -3.3, "minus_T_times_entropy": 46.4}, "the_same_rise_by_the_structures'_B3LYP-D4_kJ_per_mol": 166.1}, "rates": [{"celsius": 25, "barrier_by_ωB97M-V_kJ_per_mol": 151.9, "log10_of_the_rate_per_second_in_pure_water": {"ωB97M-V": -13.8, "PBE0-D3(BJ)": -13.1, "r²SCAN-D4": -12.8, "LC-ωPBE-D3(BJ)": -16.3, "CCSD(T)": -16.8, "ωB97M-V in C-PCM": -15.6}}, {"celsius": 80, "barrier_by_ωB97M-V_kJ_per_mol": 160.5, "log10_of_the_rate_per_second_in_pure_water": {"ωB97M-V": -10.9, "PBE0-D3(BJ)": -10.3, "r²SCAN-D4": -10.0, "LC-ωPBE-D3(BJ)": -13.0, "CCSD(T)": -13.4, "ωB97M-V in C-PCM": -12.4}}, {"celsius": 160, "barrier_by_ωB97M-V_kJ_per_mol": 173.3, "log10_of_the_rate_per_second_in_pure_water": {"ωB97M-V": -7.9, "PBE0-D3(BJ)": -7.5, "r²SCAN-D4": -7.2, "LC-ωPBE-D3(BJ)": -9.7, "CCSD(T)": -10.0, "ωB97M-V in C-PCM": -9.1}}], "net_reaction": {"about": "That bond's reaction with the neutral reagent, between separate molecules in the continuum with no explicit water, each at 1 mol/L but for water, which is pure. Against eight measured equilibria, ωB97M-V's net reactions are 28 kJ/mol (109%) too favourable for the four in which HF replaces a borate's OH, and 6 (47%) off on average for the rest.", "smiles": "O + [SiH3][SiH]([SiH3])[SiH3] >> O[SiH]([SiH3])[SiH3] + [SiH4]", "free_energy_at_25_C_kJ_per_mol": {"ωB97M-V": -60.4, "PBE0-D3(BJ)": -39.5, "r²SCAN-D4": -52.9, "LC-ωPBE-D3(BJ)": -45.9, "CCSD(T)": -53.1, "ωB97M-V in C-PCM": -64.4}, "energy_without_thermal_terms_by_ωB97M-V_kJ_per_mol": -42.9}, "other_saddles_or_held_points": {"about": "These are the structures' own B3LYP-D4 energies, with no thermal terms, above the reactants' complex. None is on the paths above.", "list": [{"between": ["the products' complex", "an intermediate with the bond broken and a new group on the centre"], "is_a_saddle": true, "energy_kJ_per_mol": 120.7, "changing_bonds_ang": ["Si–H 2.30", "O–H 1.02", "O–H 1.25", "O–H 1.17"]}, {"between": ["the reactants' complex", "an intermediate with the bond broken and a new group on the centre"], "is_a_saddle": false, "energy_kJ_per_mol": 140.5, "changing_bonds_ang": ["Si–Si 3.82"]}, {"between": ["the reactants' complex", "an adduct"], "is_a_saddle": true, "energy_kJ_per_mol": 151.6, "changing_bonds_ang": ["O–H 2.70"]}]}, "starts_in_the_search": 7432, "series": ["Si–SiH₃, with H or SiH₃ on the centre, in which what changes is the number of SiH₃ groups on the centre", "SiH–SiH₃, with SiH₃ or GeH₃ on the centre, in which what changes is the number of GeH₃ groups on the centre", "MH with three M′H₃ groups, one of which leaves, in which what changes is the elements M and M′", "SiH–SiH₃, with SiH₃ or OSiH₃ on the centre, in which what changes is the number of OSiH₃ groups on the centre", "SiH(SiH₃)₂–SiH₃ with each etchant"], "structures_ang": {"the separate cluster": ["Si -0.854 -2.035 -0.219", "Si -0.554 0.232 0.304", "Si -0.176 1.452 -1.663", "Si 1.281 0.477 1.745", "H 0.366 -2.557 -0.890", "H -1.093 -2.835 1.012", "H -2.010 -2.222 -1.136", "H -1.780 0.748 0.977", "H 1.048 0.942 -2.337", "H 0.017 2.896 -1.365", "H -1.322 1.314 -2.602", "H 1.491 1.907 2.096", "H 1.077 -0.292 3.001", "H 2.510 -0.028 1.078"], "the reactants' complex": ["Si 2.281 0.583 0.126", "Si 0.494 -0.824 -0.451", "Si 1.335 -2.867 -1.242", "Si -0.783 0.197 -2.134", "O -3.217 0.304 0.848", "O -1.274 2.183 1.425", "O 0.354 0.917 3.279", "H 3.203 0.687 -1.037", "H 1.806 1.949 0.465", "H 3.045 0.041 1.280", "H -0.367 -1.076 0.738", "H 2.165 -3.539 -0.207", "H 0.230 -3.785 -1.626", "H 2.184 -2.627 -2.439", "H -1.197 1.567 -1.729", "H -2.005 -0.596 -2.432", "H 0.024 0.302 -3.379", "H -2.821 -0.580 0.805", "H -3.672 0.408 -0.003", "H 1.162 1.446 3.348", "H -0.796 2.399 0.610", "H -0.193 1.384 2.603", "H -1.958 1.526 1.153"], "saddle 1": ["Si -2.465 0.516 -0.755", "Si -0.379 -0.351 -0.152", "Si -0.555 -2.278 1.155", "Si -1.377 0.770 2.596", "O 0.862 0.771 0.222", "O 2.982 1.176 -1.030", "O 2.647 -0.160 -3.156", "H -2.544 1.984 -0.517", "H -3.545 -0.144 0.023", "H -2.773 0.305 -2.204", "H 0.274 -0.785 -1.444", "H -0.425 -3.536 0.354", "H -1.872 -2.330 1.845", "H 0.517 -2.325 2.187", "H -1.190 2.210 3.053", "H -2.883 0.673 2.734", "H -0.973 0.063 3.878", "H 1.822 -0.654 -3.007", "H 0.687 1.231 1.067", "H 2.880 0.640 -1.918", "H 2.107 1.012 -0.465", "H 2.467 0.407 -3.925", "H 3.738 0.804 -0.539"], "the products' complex": ["Si 2.354 2.143 0.013", "Si 0.044 1.911 0.385", "Si -1.065 1.385 -1.624", "Si 1.585 -1.920 0.840", "O -2.335 -0.821 1.227", "O -1.887 -2.470 -0.928", "O -0.220 0.772 1.563", "H 3.102 2.243 1.296", "H 2.908 1.002 -0.762", "H 2.591 3.390 -0.766", "H -0.465 3.242 0.837", "H -0.759 2.429 -2.640", "H -0.617 0.071 -2.158", "H -2.541 1.332 -1.441", "H 2.457 -0.946 1.539", "H 2.392 -3.117 0.489", "H 0.473 -2.336 1.727", "H -3.135 -0.316 1.015", "H -2.189 -1.413 0.448", "H -1.559 -3.339 -0.647", "H -1.017 0.182 1.460", "H 1.051 -1.321 -0.404", "H -1.170 -2.102 -1.468"]}, "run_times": ["search by a learned potential (OrbMol-v2) plus a model of solvation, 4 runs (9 to 23 atoms): 17 to 1,315 s each on 16 vCPUs (AMD EPYC, Intel Xeon).", "convergence of saddles, with the descents to their ends, by B3LYP-D4 in C-PCM water, in PySCF, 5 runs (23 atoms): 380 to 945 s each on 8 vCPUs (AMD EPYC, Intel Xeon).", "relaxation of the lowest candidates by B3LYP-D4 in C-PCM water, in PySCF, 2 runs (23 atoms): 313 to 321 s each on 8 vCPUs (AMD EPYC, Intel Xeon).", "vibrations by B3LYP-D4 in C-PCM water, in PySCF, 4 runs (14 to 23 atoms): 98 to 482 s each on 16 vCPUs (AMD EPYC, Intel Xeon).", "def2-TZVPD single points in PySCF, in four functionals in SMD water, and in ωB97M-V also in C-PCM and a vacuum, 11 runs (3 to 23 atoms): 18 to 782 s each on 4 vCPUs (AMD EPYC, Intel Xeon).", "relaxation of the lowest candidates by B3LYP-D4 in C-PCM water, in PySCF, 5 runs (3 to 14 atoms): 15 to 125 s each on 4 vCPUs (AMD EPYC).", "vibrations by B3LYP-D4 in C-PCM water, in PySCF, 4 runs (3 to 12 atoms): 7 to 205 s each on 4 vCPUs (AMD EPYC, Intel Xeon).", "search by a learned potential (OrbMol-v2) plus a model of solvation, 2 runs (3 to 5 atoms): 10 to 16 s each on 4 vCPUs (AMD EPYC)."]}